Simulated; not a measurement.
{"formula": "Ti3Pd4Sb4", "space_group": "I-42m", "property": "orbital make-up of the electronic states", "method": {"name": "r²SCAN, with Löwdin's projections of the states", "program": "our DFT code", "known_error": "In our tests on 61 crystals, our DFT code and VASP agreed within 0.05 eV on a centre and 1 point on a share nine times in ten, but another choice of orbitals often changes a share by 10 to 60% of itself, and typically moves a centre by 0.1 eV, or by 0.3 for an early metal's d and 0.7 for a metal's p."}, "notes": ["Our DFT code projects the states on free atoms' orbitals, made orthogonal by Löwdin's method, and our own script averages over energy, so counts and shares are approximate.", "A shell's centre is the mean energy of the middle 80% of its filled states, over all its element's atoms, and its marks are the means around their 10% and 90% points. Its count includes its share of the bonds, so a formally empty shell has one too.", "Energies are from the valence-band top, and states are counted down to −12 eV, or −17 for Ti 3d, Sb 5s and Sb 5p. A shell may have gaps between its marks, so its centre is a mean and needn't be a level. Weight in a distant band can pull a mark far out, and the centre too.", "The shares of the highest filled and the lowest empty state are means over any states that are degenerate with them. Those within 0.3 eV can differ, since a flatter band nearby can outweigh that state.", "The rest of the states lies in shells that aren't named, such as most elements' outer s, or in no orbital, as between the atoms. Most metals' empty p shells aren't projected on, so their neighbours' counts and shares take in part of that weight.", "These states are calculated without spin–orbit coupling, which would split Sb 5p."], "caution": "The crystal's structure or ground state is in some doubt; see the notes after the results.", "structure": {"cell": {"a": 6.179, "c": 12.173}, "sites": [["Ti", "2a", 0, 0, 0], ["Ti", "4d", 0, 0.5, 0.25], ["Pd", "8i", 0.2358, 0.2358, 0.1293], ["Sb", "4c", 0, 0.5, 0], ["Sb", "4e", 0, 0, 0.2635]], "relaxed_in": "r²SCAN", "starting_structure": "a calculated one from the Open Quantum Materials Database"}, "values": {"filled_shells": {"Ti 3d": {"electrons_per_atom": 2.8, "centre_eV": -1.79, "lower_mark_eV": -4.9, "upper_mark_eV": -0.3}, "Pd 4d": {"electrons_per_atom": 9.2, "centre_eV": -3.93, "lower_mark_eV": -5.1, "upper_mark_eV": -2.3}, "Sb 5s": {"electrons_per_atom": 1.6, "centre_eV": -9.64, "lower_mark_eV": -10.5, "upper_mark_eV": -4.7}, "Sb 5p": {"electrons_per_atom": 3.7, "centre_eV": -2.98, "lower_mark_eV": -5.3, "upper_mark_eV": -0.7}}, "shares_within_0.3_eV_of_the_valence_band_top_percent": {"Ti 3d": 62, "Sb 5p": 25, "Pd 4d": 6, "Sb 5s": 1, "the rest": 6}, "shares_within_0.3_eV_of_the_conduction_band_bottom_percent": {"Ti 3d": 75, "Pd 4d": 12, "Sb 5p": 9, "Sb 5s": 1, "the rest": 3}, "shares_of_the_highest_filled_state_percent": {"Ti 3d": 54, "Sb 5p": 35, "Pd 4d": 5, "the rest": 6}, "shares_of_the_lowest_empty_state_percent": {"Ti 3d": 64, "Pd 4d": 18, "Sb 5p": 15, "the rest": 3}}, "ground_state": {"method": "r²SCAN", "program": "our DFT code", "energy_above_hull_meV_per_atom": 0, "magnetic_order": "none"}, "notes_on_the_results": {"notes": ["The remaining notes are on the crystal's structure and ground state.", "Without spin–orbit coupling, a narrow gap in r²SCAN of a compound of Sb, Te, Hg or Tl can be too wide as well as too narrow."]}, "run_times": {"this_property": ["Our DFT code, r²SCAN single point with density of states (11 atoms, 6×6×6 k-mesh, 10×10×10 k-mesh for the density of states): 32 s on 16 vCPUs (AMD EPYC)."]}}